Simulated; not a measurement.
{"formula": "K6PbF8", "space_group": "R-3", "property": "electric field gradients and quadrupole couplings", "method": {"name": "r²SCAN", "program": "dft", "known_error": "In our tests on 74 crystals, 83 quadrupole couplings of various elements lay typically 10% from the measured ones, and within 25% four times in five, though small ones can be far off."}, "notes": ["The gradients are for atoms at rest. Vzz is the tensor's principal value of largest size. A coupling is the size of eQVzz/h, for the isotope's tabulated quadrupole moment Q (Stone, IAEA, INDC(NDS)-0833, 2021). A site's number counts its element's sites in the structure's order.", "Spin–orbit coupling is left out, which can move the gradients at and beside Pb. In our tests it moved some heavy elements' by next to nothing, and Bi's in Bi₂Se₃ by over half.", "We haven't compared a gradient at Pb with measurement, so the known error doesn't cover it.", "The remaining notes are on the crystal's structure and ground state.", "Without spin–orbit coupling, the gap in r²SCAN of a halide of Tl or Pb is typically about 10% too narrow.", "With spin–orbit coupling a gap in r²SCAN is usually too narrow, so it needn't be nearer the real one than the gap without."], "values": {"sites": {"K": {"Vzz_1e21_V_per_m2": 1.17, "asymmetry": 0.08, "Vzz_axis": "at 31° to its shortest bond (to F)", "isotope": "39K", "quadrupole_coupling_size_MHz": 1.71, "highest_NQR_line_MHz": 0.856}, "Pb": {"Vzz_1e21_V_per_m2": -0.89, "asymmetry": 0.0}, "F1": {"Vzz_1e21_V_per_m2": 0.62, "asymmetry": 0.0}, "F2": {"Vzz_1e21_V_per_m2": 2.63, "asymmetry": 0.22}}}, "structure": {"cell": {"a": 7.777, "c": 16.069}, "sites": [["K", "18f", 0.0179, 0.4126, 0.9166], ["Pb", "3a", 0, 0, 0], ["F", "6c", 0, 0, 0.3364], ["F", "18f", 0.0119, 0.2613, 0.088]], "relaxed_in": "r²SCAN", "starting_structure": "a calculated one from the Alexandria database"}, "ground_state": {"method": "r²SCAN", "program": "dft", "energy_above_hull_meV_per_atom": 53, "magnetic_order": "none"}, "notes_on_the_results": {"notes": ["Among the atoms of K, Vzz lies along 3 different directions."]}, "run_times": {"this_property": ["r²SCAN single point with electric field gradients (15 atoms, 162 k-points): 23 s on 4 vCPUs (Intel Xeon)."]}}